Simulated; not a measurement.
{"title": "Electromigration: the electrons' wind on dissolved Zr as it jumps into a vacancy of Cu", "method": "Plane-wave PAW DFT, at 570 eV with a Fermi–Dirac smearing of 0.1 eV and no spin–orbit coupling, in a cell of 64 sites at the cold lattice. r²SCAN relaxed this named jump's ends, from shaken starts, and its path, by a nudged elastic band of five images, and searched its start and top for lower electronic states. Other routes through the crystal weren't searched here. On a spline through that band, and with no further relaxation, 7 images (half of them by symmetry) gave self-consistent Hamiltonians on 5×5×5 k-points, which the program projected on s, p and d orbitals on 2×2×2. The highest energy is that of a parabola through the top three. The wind is from our own script, and not from that program. It sets each Hamiltonian into the infinite crystal, solves for the scattered waves at the Fermi level (broadened by 0.06 eV) to all orders, fills them as a current would with one relaxation time for all, and sums their work on the atom and its yielding neighbours. Between images it interpolates the Hamiltonians by a cubic, and takes more points of that wherever the force peaks. PBEsol, RPBE and LAK take the same path, scaled to each one's own volume of the crystal, and start from the same spin state. This is a jump in the bulk, whereas atoms in a thin line mostly move along its boundaries and faces. LAK's energies aren't given.", "our tests": "From cells of 64 sites to ones of 108 or 125, r²SCAN's K changed by 1 to 11% for the own atoms of Al, Cu and Mo, by 9 µΩ·cm (over half of a value near zero) for Rh's, and by 40% for Ni in NiAl. From about 100 sites to twice as many, it changed by 7% for that jump and by 4% for one of Al in CuAl2. Twice as many images changed it by 2% or less for Mn in Cu and Nb in Al3Nb, by 3 and 12 µΩ·cm (17% and nearly all, of values near zero) for Ir in IrAl and Rh in RhSi, and by 6 to 48% for Co in Cu, Rh, Ir, W and Co2Si, whose electronic state seems to switch on the way. A band of 11 images changed it by at most 5% in five crooked jumps, and twice the broadening raised Mo's by 11%. On unrelaxed jumps in PBEsol, a rough second route through the program's own linear response gave the force at the top within about 15% in Cu and Al and 35% in Mo. The single relaxation time is untested, and matters most where electrons and holes nearly cancel.", "lab check": "This method missed its lab check. Against 14 firmly measured effective charges times resistivities, nearly all in noble or simple metals, the main method had the wrong sign in 1 (sodium, whose cold cell distorted), and erred by a factor of 1.7 on average, with a wrong sign counted as tenfold. Against 14 less certain ones it had the wrong sign in 4, and the factor was 3.3. In transition metals its sign was wrong in 3 of 4. Most measurements include the direct force, and laboratories differ severalfold. We found none for Ru, Mo, Rh, Ir, W or a compound.", "host": {"formula": "Cu", "structure": "fcc", "space group": "Fm-3m (225)", "a, b and c in r²SCAN, Å": [3.576, 3.576, 3.576]}, "jump": {"sites": "from the Cu site to another", "length, Å": 2.53, "in units of a, b and c": [0.0, 0.5, 0.5]}, "result": {"about": "K is the current's work over the whole jump, divided by the jump's length, the charge e and the current density. It's negative where the atom is pushed along the electrons' flow, towards the anode, and K over the metal's resistivity is the wind's part of this jump's effective charge Z*. The field's direct force isn't in it. An element's measured Z* combines all the jumps that carry it through the crystal, and a solute's also has the flow of vacancies around it.", "the wind's coefficient K, in µΩ·cm, for a current along the jump": {"r²SCAN": -235, "PBEsol": -240, "RPBE": -252, "LAK": -243}, "K with the Fermi level 0.05 eV lower and higher, in r²SCAN": [-219, -252], "direction": "As calculated, with the current along the jump, the wind pushes it along the electrons' flow in each method, and their range is 7% of their mean. This record's doubts may reach the sign too.", "the size of its mean force at 10 MA/cm², in r²SCAN, eV/µm": 0.23, "the highest energy over the start, with no current, eV": {"r²SCAN": 0.1, "PBEsol": 0.11, "RPBE": 0.13}, "rates": {"about": "The common logarithm of (kT/h) exp(−E/kT), per second, for this jump once the vacancy is there, with the highest energy as E. The prefactor is assumed, so it may be a power of ten or two off. In our tests, larger cells changed such barriers by up to 7%, or by up to about 2.5 powers of ten at 105 °C.", "105 °C": {"r²SCAN": 11.6, "PBEsol": 11.4, "RPBE": 11.2}, "400 °C": {"r²SCAN": 12.4, "PBEsol": 12.3, "RPBE": 12.2}}}, "along the path, in r²SCAN": {"the atom's progress along the jump at each image, Å": [0.46, 0.7, 0.98, 1.26, 1.55, 1.83, 2.07], "energy at each image, eV": [0.0, 0.03, 0.08, 0.1, 0.08, 0.03, 0.0], "K in each stretch between images, µΩ·cm": [-431, -362, -322, -322, -362, -431], "its nearest atoms in r²SCAN, Å": {"at the start": ["4 Cu at 2.55", "2 Cu at 2.64", "2 Cu at 2.76", "2 Cu at 2.77", "1 Cu at 2.92"], "at the top": ["4 Cu at 2.50", "4 Cu at 2.81"]}, "the whole defect's resistivity, µΩ·cm per at.%": {"by our script, with Ziman's formula, along the jump": {"at the start": 10.5, "at the middle image": 6.7}, "at the start, as a mean over directions": {"by that formula": 12.3, "by the program's own solver, in r²SCAN": 12.3}}}, "doubts": ["Some of these results are doubtful; see the notes after them."], "series": ["The electrons' wind on dissolved Zr in conductors for wiring", "The electrons' wind on atoms that jump 2.53 Å into a vacancy of Cu"], "structures, in r²SCAN": {"crystal": {"primitive vectors, Å": [[0.0, 1.7879, 1.7879], [1.7879, 0.0, 1.7879], [1.7879, 1.7879, 0.0]], "atoms, Å": ["Cu 0 0 0"], "supercell, in primitive vectors": [[4, 0, 0], [0, 4, 0], [0, 0, 4]]}, "the jump's two sites, Å": [[0.0, 0.0, 0.0], [0.0, 1.7879, 1.7879]], "the atom and its nearest at the start, from its first site": ["Zr -0.001 0.324 0.323", "Cu -1.98 1.883 -0.039", "Cu 1.98 1.881 -0.038", "Cu 1.978 -0.038 1.884", "Cu -1.98 -0.04 1.884", "Cu 0 1.846 -1.828", "Cu 0 -1.828 1.847", "Cu -1.783 0.032 -1.769", "Cu -1.783 -1.769 0.031", "Cu 1.782 0.03 -1.77", "Cu 1.782 -1.768 0.031", "Cu -0.001 -1.743 -1.744", "Cu 0 3.49 0.016", "Cu -0.001 0.017 3.49", "Cu -3.607 -0.006 -0.006", "Cu 3.607 -0.008 -0.007", "Cu 0.001 0.013 -3.565", "Cu 0 -3.565 0.014"], "the atom and its nearest at the top, from its first site": ["Zr 0 0.894 0.894", "Cu -2.057 1.896 -0.11", "Cu 2.058 1.895 -0.109", "Cu 2.057 -0.108 1.898", "Cu -2.058 -0.107 1.897", "Cu 0.001 1.814 -1.761", "Cu 0 -1.76 1.815", "Cu -0.001 -0.026 3.548", "Cu 0 3.548 -0.027", "Cu -1.727 -1.708 0.044", "Cu -1.726 0.044 -1.708", "Cu 1.726 1.744 3.496", "Cu -1.727 1.744 3.495", "Cu -1.727 3.495 1.743", "Cu 1.727 0.044 -1.708", "Cu 1.727 -1.707 0.045", "Cu 1.727 3.496 1.744", "Cu 0 3.533 3.534", "Cu 0 -1.745 -1.746"]}, "notes_on_the_results": {"doubts": ["Even the cell's outer half moves by 0.07 Å (rms), so the strain fills the cell. "]}, "run_times": ["r²SCAN relaxation of the perfect crystal (1 atoms): 4 s on 8 vCPUs (AMD EPYC).", "r²SCAN relaxations and nudged elastic band in the DFT code (63 atoms): 2,476 s on 16 vCPUs (Intel Xeon).", "r²SCAN single points along a jump, with their models in local orbitals, in the DFT code (63 atoms): 1,195 s on 16 vCPUs (Intel Xeon).", "PBEsol stresses of the perfect crystal, for its volume, in the DFT code (1 atoms): 5 s on 8 vCPUs (AMD EPYC).", "PBEsol single points along a jump, with their models in local orbitals, in the DFT code (63 atoms): 641 s on 16 vCPUs (Intel Xeon).", "RPBE stresses of the perfect crystal, for its volume, in the DFT code (1 atoms): 6 s on 8 vCPUs (AMD EPYC).", "RPBE single points along a jump, with their models in local orbitals, in the DFT code (63 atoms): 507 s on 16 vCPUs (Intel Xeon 6975P-C).", "LAK stresses of the perfect crystal, for its volume, in the DFT code (1 atoms): 6 s on 8 vCPUs (AMD EPYC).", "LAK single points along a jump, with their models in local orbitals, in the DFT code (63 atoms): 964 s on 16 vCPUs (Intel Xeon Platinum 8488C).", "r²SCAN residual resistivity in the DFT code (63 atoms): 107 s on 16 vCPUs (AMD EPYC)."]}